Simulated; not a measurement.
{"formula": "RbCmS2", "space_group": "P6_3/mmc", "property": "relaxed structure and formation energy", "method": {"name": "r²SCAN+rVV10", "program": "dft", "known_error": "On compounds of Pa to Cm in our tests, with or without rVV10, it missed over 50 measured formation enthalpies by 0.07 to 0.08 eV per atom and 147 volumes by 2.2% on average."}, "notes": ["DFT took every step of the relaxation. No distortion of lower symmetry was looked for, except any that an order of spins or orbitals brings, so the crystal may be unstable against one.", "The values with spin–orbit coupling rest on a further run, with no atom moved and the spins started along c. All the others leave it out. With Pa to Cm we haven't tested the coupling's effect on the formation energy against measurement, and it can differ much between functionals and between programs.", "The hull is built from a list of measured and predicted phases of these elements, in the same method. Most of those were relaxed by a learned potential and then loosely by DFT, which in a few left the potential's cell as it was.", "In our tests the cohesive energies of Th to Cm missed by up to 1 eV per atom.", "The density takes Cm's mass number as 247.", "Nearly all the compounds of Cm from which the hull is built are copies of like elements' compounds, so a missing competing phase is likelier than usual.", "Curium has no stable isotope, so this crystal is radioactive.", "Its gap is called direct or indirect in the zone of the magnetic cell, which is twice as large as the crystal's primitive cell and folds its bands.", "The gap in r²SCAN+rVV10 is typically 20 to 30% too narrow, by our tests.", "With spin–orbit coupling a gap in r²SCAN+rVV10 is usually too narrow, so it needn't be nearer the real one than the gap without.", "r²SCAN+rVV10 can choose the wrong magnetic order, or give one to a crystal that really has none."], "structure": {"cell": {"a": 4.126, "c": 15.268}, "sites": [["Rb", "2c", "1/3", "2/3", 0.25], ["Cm", "2a", 0, 0, 0], ["S", "4f", "1/3", "2/3", 0.5986]], "relaxed_in": "r²SCAN+rVV10", "before_relaxation": {"source": "a guess, made by putting other elements into another crystal's structure, with its cell estimated from like compounds, by learned potentials and a fit to DFT's volumes", "space_group": "P6_3/mmc", "cell": {"a": 4.163, "c": 15.394}, "sites": [["Rb", "2c", "1/3", "2/3", 0.25], ["Cm", "2a", 0, 0, 0], ["S", "4f", "1/3", "2/3", 0.5979]]}}, "values": {"formation_energy_eV_per_atom": -2.059, "energy_above_hull_meV_per_atom": 0, "cohesive_energy_eV_per_atom": 4.84, "band_gap_eV": 2.47, "gap_is_direct": true, "least_direct_gap_eV": 2.47, "density_g_per_cm3": 5.85, "volume_Å3_per_atom": 28.13, "magnetic_order": "antiferromagnetic", "kind_of_order_is_decided_in_this_method": true, "net_moment_μB_per_formula_unit": 0.0, "formation_energy_with_spin_orbit_eV_per_atom": -2.043, "band_gap_with_spin_orbit_eV": 2.32, "dimensions_of_bonding": 3, "is_polar": false, "nearest_neighbours_Å": {"Cm–S": 2.82, "Rb–S": 3.32}, "neighbours": {"Rb": "6 S at 3.32 Å [RbS₆ trigonal prism]", "Cm": "6 S at 2.82 Å [CmS₆ octahedron, angles 86 to 94°]", "S": "3 Cm at 2.82 Å and 3 Rb at 3.32 Å"}, "lowest_mixture_of_other_formulas": [{"formula": "Cm2S3", "space_group": "Pnma", "share_of_atoms": 0.625, "formation_energy_eV_per_atom": -2.291, "structure_is_by_analogy": true}, {"formula": "Rb2S", "space_group": "Fm-3m", "share_of_atoms": 0.375, "formation_energy_eV_per_atom": -1.227, "structure_is_from": "the Materials Project"}], "energy_above_that_mixture_meV_per_atom": -167}, "notes_on_the_results": {"notes": ["Through its 6 S, Cm shares edges with 6 Cm. That count leaves out Rb.", "The formation energy is relative to bcc Rb, antiferromagnetic distorted double hcp Cm and orthorhombic S₈.", "Another structure of this formula, one built by analogy with a form of RbCeS₂, in space group R-3m, lies 1 meV per atom below the crystal, which counts as a tie, and has nearly the same volume.", "The relaxed crystal is itself among the listed phases, one built by analogy with a form of CsNdS₂."]}, "run_times": {"relaxation_and_ground_state": ["r²SCAN+rVV10 single point, 10 runs (spin-polarised): from 20 s (8 atoms, 72 k-points, light settings) to 68 s (8 atoms, 300 k-points) on 4 vCPUs, summing to 7.3 min.", "r²SCAN+rVV10 single point, 3 runs (spin-polarised): from 33 s (16 atoms, 150 k-points) to 69 s (32 atoms, 24 k-points, light settings) on 16 vCPUs (Intel Xeon), summing to 2.7 min.", "r²SCAN+rVV10 relaxation (8 atoms, 72 k-points, spin-polarised, 6 steps): 51 s on 16 vCPUs (Intel Xeon).", "r²SCAN+rVV10 single point with band energies, 3 runs (16 atoms, spin-polarised): from 23 s (18 k-points, bands at 10 k-points) to 81 s (150 k-points, bands at 44 k-points) on 16 vCPUs (Intel Xeon), summing to 2.2 min.", "r²SCAN+rVV10+SOC single point with band energies, 2 runs (16 atoms, 18 k-points): 4.4 min (bands at 10 k-points) and 13 min (with a search for the band edges over many further k-points) on 16 vCPUs (Intel Xeon).", "Together these used 6.8 vCPU-hours."]}}